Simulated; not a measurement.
{"film": "amorphous Sn–Zn oxide (Sn:Zn = 1:1)", "defect": "one H in an oxygen vacancy", "series": "Single H atoms in oxygen vacancies in amorphous Sn–Zn oxide (Sn:Zn = 1:1), from site to site", "method": "Plane-wave PAW DFT in our DFT code, at the one k-point (¼, ¼, ¼) and at the film's own fixed lattice. r²SCAN found the structures, with the middle of a smooth cutoff at 330 eV in the searches and then at 540 eV. HSE06, DD-PBE0 and HISS are single points at those structures, at 510 eV. DD-PBE0 has 1/ε∞ = 0.263 of exact exchange, by the film's calculated ε∞, and HISS is a double range-separated hybrid. An even number of electrons was relaxed without spin, and then tested for a lower magnetic state in r²SCAN, but in the hybrids only at saddles with a narrow gap. \"HSE06, relaxed\" is no single point, but has each structure converged again in HSE06. At each charge DFT relaxed starting structures about the site, and for a full shell that stayed there a learned potential proposed more. The lowest form at the site was taken, which needn't be the lowest in the cell. Where hops were searched, it then settled, step by step, into any lower minimum that it reaches with its electrons kept, either over less than 0.2 eV or, if that minimum is no hop away, by a way no higher than its lowest hop. Values are for the settled form unless they say otherwise. Only forms with the H on metal were searched, and a hydroxyl beside trapped electrons may lie lower, as one did by 1.1 eV in r²SCAN in a cell of amorphous SnO₂. Further electrons count as the defect's if a metal within 4.2 Å of the H has a good share of them, so their trap may be a new bond beside it. Some starts at −1 moved metals, an O or the H by 1 to 3 Å to make room for one, and how fast such a form arises is unknown. The learned potential followed up only the first round of those starts, and only where that gave a new or lower form. A formation energy has the Fermi level at the conduction edge, counts O from ½O₂ and H from ½H₂ at rest, and has Kumagai and Oba's correction for a charge's images. A level (q/q′) is the Fermi level at which those charges tie. Levels are counted from the same method's conduction edge in the perfect cell, with its atoms at rest, so a negative one is in the gap and a positive one in the band. That edge is at Γ, from a 2×2×2 mesh. Electrons that spread over more than a quarter of the atoms are the band's, and give no value. Atoms' shares and charges, lengths and harmonic wavenumbers are r²SCAN's. A free energy adds the ideal gas and three modes for each atom that comes or goes, and no other change in the film's vibrations or edges. To see whether the glass itself had relaxed, each full shell's form was undone, with any missing O put back in the best of up to 25 holes. A form one hop away wasn't, and may include such a gain. It's the end of one of the lowest few hops, and others may end lower. A metal counts as bonded to O and to H within 2.6 and 2.35 Å for Sn and 2.5 and 2.25 Å for Zn. A bond to O is broken or made if it passes that by 0.15 Å on both sides. Coordinates are in Å from the O, the vacant site, the H or the middle of two H.", "film's_making": "The film is modelled by 6 cubic and periodic cells of 155 atoms, with no surface and no hydrogen of their own. They're fully oxidised (Sn at +4, Zn at +2), so no cation dopes them, and they have no carriers. A learned potential cooled each from a melt, at 30 K/ps from 1,900 to 700 K, at no pressure. Its cations began mixed at random, and cells so small can't show whether they would separate. r²SCAN relaxed the cells to zero pressure, though a cube keeps a shear stress, mostly of 1 to 2 GPa, and aged them: it put a vacancy (neutral, and +2) or a proton at each O, or a hydride beside each metal atom, relaxed, undid that and relaxed again, and kept forms that were over 0.04 eV lower with no O–O or metal–metal bond. A wider search can still find lower ones. A sputtered or ALD film isn't made so, and its structure may differ.", "known_errors": "A random sample of defects was repeated, across some tens of amorphous oxides of In or Sn with various other cations. At the same structures, 34 r²SCAN levels differed in VASP by 0.03 eV, and 70 formation energies by 0.05 (root mean squares; 2 and 4% of the gap). From each method's conduction edge, 136 levels lay on average 0.53 eV higher in r²SCAN than in the RPA with G₀W₀'s edge, and 0.38 higher in HSE06 (20 and 14% of G₀W₀'s gap). DD-PBE0's and HISS's differed from the RPA's by 2 and 4% of it (root mean squares), though their gaps are 19 and 23% wider. None of those was a one-electron level, or that of a hydroxyl's own search. The following tests are of the same methods in amorphous In–Ga–Zn oxides, and not in this film. At 34 sites r²SCAN's search was repeated with twice the effort and another seed. Of their 60 forms, 49 kept their energy within 0.05 eV. Seven came out lower, by up to 0.4 eV (about 30% of r²SCAN's gap), and four higher, by up to 0.75. Forms in five compositions were relaxed again in cells eight times as large, in r²SCAN at the lower cutoff and with no new search. Some bare vacancies then gave their electrons to the band, and fell by 0.4 to 1.5 eV (30% of r²SCAN's gap or more), so the small cell can hold forms that a film wouldn't. They were all three neutral ones whose filled level lay within 0.3 eV of the conduction edge, three of 13 from there to 0.7, and seven of nine at +1 within 0.6, but none of 13 deeper forms. With electrons kept at the defect, 39 levels moved by 0.05 eV (root mean square; 4% of that gap), and 81 formation energies by 0.06, but 20 others, in which more than five atoms move over 0.5 Å, by 0.18 (15%). Those tests were made before starts that rearrange the film were added at −1. With about twice the starts, that form's energy then stayed within 0.05 eV at 11 of 16 sites, fell at two, by up to 0.7 eV (about half of r²SCAN's gap), and rose at three, by up to 0.5. In cells eight times as large, 20 forms with two electrons trapped beside one H were relaxed again too. Five of the nine whose filled level lay over r²SCAN's conduction edge or within 0.3 eV of it gave them to the band, but none of 11 deeper ones. With their electrons kept, their levels moved by 0.05 eV (root mean square; 3% of r²SCAN's gap).", "lab_check": "Nothing that this method gives for defects in this film has been checked against measurements. Against six measured amorphous oxides with Sn or Mg, HSE06's gaps were on average 31% too narrow, and HISS's and DD-PBE0's 12 and 15% off (root mean squares). What follows is of the same method in oxides of In, Ga and Zn alone. We found no measured thermodynamic level or formation energy of this defect in an amorphous film, so those and their trends with composition are unchecked. In crystalline ZnO, r²SCAN makes H on an O site a shallow donor, as is observed. Five of hydrogen's harmonic wavenumbers in crystalline ZnO and In₂O₃ were 5.3% from measured ones in r²SCAN (root mean square, with the stretches' anharmonicity taken out), which just misses our bar of 5%. This defect's two were 8% low and 5% high. HSE06's gap of amorphous InGaZnO₄ is 21% under measured ones, and DD-PBE0's and HISS's are 8 to 9% over.", "cell": {"atoms": "Sn31 Zn31 O93", "side_Å": 12.52, "film's_density_g/cm³": 6.2}, "site": "cell 5, site 131 (SnZn2), an O that was chosen at random, apart from its cell's others", "that_O_in_the_perfect_film": {"its_metals_(and_how_many_O_each_has)": "Zn at 1.89 Å (4 O), Zn at 1.97 Å (4 O), Sn at 2.02 Å (6 O)", "Bader_charge_e": -1.26, "electron's_potential_energy_over_the_mean_at_O_eV": 0.69, "atoms_within_3.5_Å_xyz": "O 0.00 0.00 0.00; Zn -1.05 0.88 1.31; Zn 1.64 1.08 0.19; Sn 0.94 -1.78 0.02; O 2.44 -0.66 0.75; O 0.47 2.23 1.43; O 0.66 -1.88 -1.97; O -2.41 -1.18 -1.13; O -0.66 -2.72 0.89; Zn -3.20 0.61 -0.45; O -2.52 2.00 0.67; O -1.47 0.28 3.13"}, "cell's_gap_eV": {"r²SCAN": 1.27, "HSE06": 2.38, "DD-PBE0": 3.2, "HISS": 3.33, "HSE06, relaxed": 2.44}, "calculated_static_permittivity_in_the_correction": 13.5, "charges": [{"charge": "+1", "starting_structures": "28", "hydrogen_is": "H on metal", "hydrogen": [{"nearest_O_Å": 2.599, "its_metals": "Zn at 1.65 Å (3 O), Sn at 1.98 Å (5 O)", "Bader_charge_e": -0.44}], "from_the_chosen_site_Å": 0.37, "film's_change": {"furthest_move": "Zn by 0.75 Å", "move_over_0.5_Å": "1 Zn and 1 O", "bonds_made": "1 Sn–O and 1 Zn–O"}, "atoms_within_3.5_Å_xyz": "H 0.00 0.00 0.00; Zn -0.77 1.05 1.02; Sn 1.17 -1.59 -0.12; O -0.45 -2.44 0.76; O 2.56 -0.36 0.53; O 0.77 2.35 1.13; O 0.84 -1.56 -2.11; O -2.15 -1.02 -1.40; Zn 2.42 1.57 0.30; O -1.22 0.46 2.84; Zn -2.98 0.74 -0.69; O -2.26 2.16 0.40; O -2.90 -1.53 1.12; Sn -2.14 -2.74 -0.37", "H's_wavenumbers_cm⁻¹": [1551, 741, 719], "formation_energy_eV": {"r²SCAN": 2.31, "HSE06": 2.37, "DD-PBE0": 2.74, "HISS": 3.01, "HSE06, relaxed": 2.41}, "of_which_the_images'_correction_in_r²SCAN_eV": 0.1, "to_add_for_a_free_energy_eV": {"for its O, against 0.2 bar of O₂": {"100 °C": -0.4}, "for its H, against 0.05 bar of H₂": {"100 °C": 0.3}, "note": "Those two gases can't be in equilibrium together. In H₂, water sets a far lower potential for O, which wasn't calculated."}}, {"charge": "0", "starting_structures": "10, of which 8 gave electrons to the conduction band", "hydrogen_is": "H on metal", "hydrogen": [{"nearest_O_Å": 2.694, "its_metals": "Zn at 1.71 Å (3 O), Sn at 2.12 Å (3 O)", "Bader_charge_e": -0.41}], "trapped_electrons": {"of_the_highest_filled_level": "Sn with 3 O has 24% (and gains 0.74 e), Zn with 3 O has 7% (and gains 0.09 e)", "closest_of_those_metals": "Sn–Zn at 2.79 Å, against 4.23 in the perfect film"}, "from_the_chosen_site_Å": 0.56, "film's_change": {"furthest_move": "Sn by 2.25 Å", "move_over_0.5_Å": "2 Sn, 6 O and 6 Zn", "bonds_broken": "4 Sn–O and 5 Zn–O", "bonds_made": "2 Sn–O and 3 Zn–O"}, "trapped_electrons'_Kohn–Sham_level_eV": {"r²SCAN": -0.49, "HSE06": -1.19, "DD-PBE0": -1.97, "HISS": -1.87, "HSE06, relaxed": -1.14}, "formation_energy_eV": {"r²SCAN": 6.19, "HSE06": 6.13, "DD-PBE0": 6.17, "HISS": 6.52, "HSE06, relaxed": 6.12}}, {"charge": "−1", "starting_structures": "66, of which 37 gave electrons to the conduction band and 2 trapped their charge elsewhere in the film", "hydrogen_is": "H on metal", "hydrogen": [{"nearest_O_Å": 2.579, "its_metals": "Zn at 1.73 Å (4 O), Zn at 1.76 Å (4 O)", "Bader_charge_e": -0.49}], "trapped_electrons": {"of_the_highest_filled_level": "Sn with 3 O has 11% (and gains 0.94 e), Zn with 4 O has 7% (and gains 0.06 e), Zn with 3 O has 6% (and gains 0.25 e)", "closest_of_those_metals": "Sn–Zn at 2.64 Å, against 3.56 in the perfect film"}, "from_the_chosen_site_Å": 2.48, "film's_change": {"furthest_move": "O by 1.12 Å", "move_over_0.5_Å": "1 O, 1 Sn and 2 Zn", "bonds_broken": "2 Sn–O", "bonds_made": "1 Sn–O and 2 Zn–O"}, "atoms_within_3.5_Å_xyz": "H 0.00 0.00 0.00; Zn 1.05 0.17 -1.37; Zn -0.01 1.28 1.21; O 0.41 -0.11 2.54; O -0.53 0.41 -2.55; O -0.30 2.68 -0.16; O 2.70 -0.28 -0.23; Zn 2.09 -0.83 1.60; Zn -1.14 -1.36 2.34; Zn -1.10 2.19 -1.80; O -2.59 -0.27 1.60; O 2.01 1.93 1.38; O 1.75 2.01 -1.77; O 1.76 -1.42 -2.48; Sn 0.16 -3.21 0.98; Sn -2.31 -0.48 -2.52", "H's_wavenumbers_cm⁻¹": [1355, 980, 699], "trapped_electrons'_Kohn–Sham_level_eV": {"r²SCAN": -0.7, "HSE06": -1.52, "DD-PBE0": -2.31, "HISS": -2.2, "HSE06, relaxed": -1.54}, "formation_energy_eV": {"r²SCAN": 4.19, "HSE06": 3.94, "DD-PBE0": 3.6, "HISS": 3.94, "HSE06, relaxed": 3.88}, "of_which_the_images'_correction_in_r²SCAN_eV": 0.09, "to_add_for_a_free_energy_eV": {"for its O, against 0.2 bar of O₂": {"100 °C": -0.4}, "for its H, against 0.05 bar of H₂": {"100 °C": 0.3}, "note": "Those two gases can't be in equilibrium together. In H₂, water sets a far lower potential for O, which wasn't calculated."}}], "level_(+1/−1)_from_the_conduction_edge_eV": {"r²SCAN": 0.94, "HSE06": 0.78, "DD-PBE0": 0.43, "HISS": 0.47, "HSE06, relaxed": 0.73}, "stable_charge_at_the_conduction_edge,_before_any_hop": {"r²SCAN": "+1", "HSE06": "+1", "DD-PBE0": "+1", "HISS": "+1", "HSE06, relaxed": "+1"}, "those_methods_agree_on_it": true, "formation_energy_of_this_site's_vacancy_with_no_H,_before_any_settling_elsewhere,_by_charge_eV": {"+2": {"r²SCAN": 2.21, "HSE06": 2.37, "DD-PBE0": 3.1, "HISS": 3.38, "HSE06, relaxed": 2.47}, "0": {"r²SCAN": 2.77, "HSE06": 2.58, "DD-PBE0": 2.6, "HISS": 2.91, "HSE06, relaxed": 2.58}}, "energy_of_filling_it_from_H₂,_for_each_H,_with_electrons_at_the_conduction_edge_eV": {"from charge 0 to +1": {"r²SCAN": -0.46, "HSE06": -0.21, "DD-PBE0": 0.14, "HISS": 0.09, "HSE06, relaxed": -0.16}, "from charge +2 to +1": {"r²SCAN": 0.09, "HSE06": 0.0, "DD-PBE0": -0.36, "HISS": -0.37, "HSE06, relaxed": -0.06}}, "notes": ["At charge 0, in r²SCAN, the highest filled level lies over the conduction edge or within 0.6 eV of it, so in a larger cell the band may take its electrons.", "At charge 0, the search's lowest form didn't keep its electrons at the full cutoff, so this is the next that did, which lay 0.69 eV higher in the search.", "At charge 0, the form given is a separate and much higher structure, and not the lowest charge's form with one electron fewer, so no level is taken from it."], "note_on_the_runs": "A run of rough relaxations has up to four, with the time of all and the steps of the longest.", "run_times": ["rough r²SCAN relaxations of a search, in our DFT code, 44 runs (155 atoms): 78 to 2,288 s each on 4 vCPUs (AMD EPYC, Intel Xeon).", "relaxations with a learned potential, and not DFT, 2 runs (155 atoms): 7 to 10 s each on one shared H100.", "r²SCAN relaxation and single point, in our DFT code, 5 runs (155 atoms): 187 to 1,505 s each on 8 vCPUs (AMD EPYC, Intel Xeon).", "single points in HSE06, DD-PBE0, HISS, with the search for lower states, in our DFT code, 2 runs (155 atoms): 537 to 556 s each on 16 vCPUs (AMD EPYC).", "HSE06 relaxation and single point, in our DFT code, 2 runs (155 atoms): 493 s each on 16 vCPUs (Intel Xeon).", "r²SCAN force constants by finite differences, in our DFT code, 3 runs (155 atoms): 214 to 415 s each on 8 vCPUs (AMD EPYC, Intel Xeon).", "single points in HSE06, DD-PBE0, HISS, with the search for lower states, in our DFT code, 3 runs (155 atoms): 45 to 106 s each on one H100.", "HSE06 relaxation and single point, in our DFT code, 3 runs (155 atoms): 22 to 52 s each on one H100.", "the molecule O₂ in each method, in our DFT code (2 atoms): 215 s on 8 vCPUs (AMD EPYC).", "the molecule H₂ in each method, in our DFT code (2 atoms): 148 s on 8 vCPUs (AMD EPYC).", "single points in r²SCAN, HSE06, DD-PBE0, HISS, with the search for lower states, in our DFT code (155 atoms): 114 s on one H100.", "single points in HSE06, with the search for lower states, in our DFT code (155 atoms): 35 s on one H100."]}